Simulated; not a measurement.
{"material": "amorphous Si₅₆Mg₃₂Al₁₂ oxide", "nominal_atomic_percent": {"Al": 4.58, "Mg": 12.21, "O": 61.83, "Si": 21.37}, "how_its_cells_were_made": "The learned potential PET-MAD-S 1.6 cooled 6 melts of about 98 atoms (starting temperature 3600 to 4300 K) at 79 to 95 K/ps, with its pressure corrected to DFT's, to 45% of their starting temperature, and then to 300 K in a few ps. VASP, in r²SCAN+rVV10 without spin, then relaxed each glass's atoms and volume at 0 K. Springs kept the hot anions from pairing. So fast a quench leaves more disorder than a real glass has, and the composition may really crystallise or unmix.", "cell": "Number 6 of 6. One cell's values scatter about the glass's.", "atoms_in_the_cell": {"Al": 4, "Mg": 12, "O": 60, "Si": 21}, "structure": {"method": "A learned potential's quench, last relaxed in r²SCAN+rVV10 by our DFT code.", "cubic_cell_side_angstrom": 10.552, "positions_angstrom": {"Al": [[8.37, 2.27, 8.33], [0.94, 5.3, 9.52], [8.71, 1.86, 3.06], [0.81, 6.53, 1.96]], "Mg": [[3.32, 2.79, 6.17], [1.08, 4.86, 6.56], [9.29, 2.99, 5.48], [5.06, 3.94, 3.85], [3.05, 2.8, 2.26], [8.1, 5.37, 2.71], [6.01, 3.53, 6.71], [8.27, 9.82, 8.58], [5.33, 1.44, 9.02], [6.69, 4.31, 10.29], [6.95, 9.59, 1.88], [2.92, 7.05, 8.17]], "O": [[6.21, 2.38, 0.03], [3.61, 0.61, 9.06], [8.02, 4.19, 6.37], [8.67, 8.95, 2.27], [6.51, 8.41, 8.11], [3.6, 4.68, 2.71], [1.97, 5.83, 0.84], [3.55, 0.64, 6.15], [8.7, 3.57, 2.54], [7.94, 1.65, 4.79], [4.46, 6.53, 1.04], [9.78, 2.29, 7.28], [1.52, 7.2, 3.37], [5.22, 2.59, 2.45], [1.69, 3.02, 7.2], [10.47, 4.36, 10.53], [6.21, 7.71, 2.74], [10.29, 1.9, 3.94], [7.64, 6.28, 7.72], [7.44, 1.03, 2.1], [6.39, 10.37, 9.48], [5.23, 0.11, 1.39], [0.26, 4.14, 4.97], [9.95, 5.55, 2.11], [5.15, 2.35, 5.27], [2.6, 5.04, 8.75], [0.25, 7.97, 0.96], [3.69, 3.98, 0.24], [2.43, 6.29, 6.35], [9.9, 2.24, 1.1], [2.43, 2.65, 4.32], [4.4, 6.95, 4.52], [2.16, 9.25, 5.01], [10.29, 10.4, 0.67], [4.18, 8.57, 9.46], [1.01, 3.59, 2.4], [3.14, 9.06, 2.45], [1.69, 9.41, 9.87], [6.09, 10.47, 5.66], [4.41, 0.21, 3.73], [5.32, 5.2, 9.22], [4.42, 4.59, 5.73], [8.77, 1.08, 9.52], [6.96, 1.8, 7.34], [8.06, 3.92, 8.9], [2.73, 9.08, 7.53], [8.49, 10.32, 6.76], [6.78, 7.49, 5.49], [4.86, 6.77, 7.07], [4.46, 3.08, 8.12], [2.76, 1.04, 1.69], [1.14, 7.03, 9.18], [0.73, 1.6, 9.33], [10.19, 5.19, 7.9], [0.59, 9.6, 3.02], [6.38, 8.19, 0.29], [7.01, 5.7, 1.1], [1.1, 0.45, 6.91], [6.5, 5.4, 3.87], [9.62, 8.69, 9.21]], "Si": [[5.78, 8.92, 9.48], [4.02, 4.28, 9.16], [0.45, 8.34, 9.84], [7.46, 0.72, 6.07], [0.91, 3.04, 3.96], [10.13, 1.22, 10.43], [3.93, 6.11, 5.83], [2.32, 10.12, 6.33], [3.44, 5.29, 1.26], [8.58, 4.96, 7.7], [4.84, 0.78, 5.13], [6.03, 1.64, 1.47], [10.14, 3.89, 1.53], [3.03, 9.73, 9.07], [1.89, 8.75, 3.48], [0.75, 1.84, 7.71], [3.78, 10.55, 2.25], [5.99, 6.92, 1.25], [5.99, 6.9, 4.18], [6.47, 7.18, 7.07], [10.13, 9.29, 1.81]]}}, "density": {"method": "The volume that VASP's r²SCAN+rVV10 gave after the learned potential's quench.", "known_error": "It was 4% from the measured density (root mean square) in 45 oxide glasses and dense films.", "g_per_cm3": 2.75}, "thermal_conductivity": {"method": "Calculated by the harmonic theory of Allen and Feldman, in r²SCAN+rVV10 without spin, by our plane-wave PAW DFT code. That relaxed the cell's atoms again at its volume, to 0.003 eV/Å, and found its force constants by perturbation theory, at 500 eV and Γ. They were interpolated to 4×4×4 wavevectors, with the long-ranged forces of the Born charges. A mode's diffusivity sums its couplings to the others by the heat flux, and we gave that sum's delta function a Gaussian's standard deviation of 1.5 meV, which is four spacings of the lower half of the modes. The modes have Bose–Einstein statistics, and the structure is frozen at every temperature. Anharmonicity, the long free paths of sound waves, any electrons' heat and a film's interfaces are left out.", "known_error": "It usually reads low, and it failed its check on films. For about 55 bulk oxide glasses at room temperature, it gave a median 0.8 of the measured value, and 0.65 to 1.1 for eight in ten. About a quarter of those were measured as diffusivities, which we multiplied by our own heat capacities. For 19 oxide and nitride films the median was 0.8 too, but that range was 0.5 to 1.6, and it predicted the changes between one laboratory's films no better than assuming none. In–Zn and In–Ga–Zn oxides read 0.45 to 0.75, and no oxide of Hf or Zr could be checked. Other temperatures are nearly unchecked, and the cold values can be much lower still, as Si₃N₄'s was at 100 K.", "at_300_k_w_per_m_k": 0.977, "along_x_y_and_z_at_300_k_w_per_m_k": [1.04, 0.862, 1.02], "by_temperature_w_per_m_k": {"100 K": 0.437, "150 K": 0.645, "200 K": 0.793, "250 K": 0.899, "300 K": 0.977, "400 K": 1.08, "500 K": 1.14, "600 K": 1.18}}, "dielectric_response": {"method": "Perturbation theory in r²SCAN+rVV10 by our DFT code, on a shifted 2×2×2 mesh, with the ions' part from the harmonic modes at Γ. One soft mode can dominate that part in a cell.", "known_error": "These weren't themselves checked against measurements. In 356 oxide cells both constants were a median 2% above those of a method in VASP, whose static constant erred by about 25% against measured oxides. That one was 1.6 to 1.8 times too high for five of nine films with much La or Zr, and only 0.4 to 0.6 of the four highest measured constants, those of Nb₂O₅, SrTa₂O₆, LaLuO₃ and a bismuth borate.", "electronic_dielectric_constant": 2.52, "static_dielectric_constant": 7.88, "mean_born_charges_e": {"Al": 2.8, "Mg": 2.03, "O": -1.69, "Si": 3.12}}, "run_times": ["r²SCAN+rVV10 relaxation, perturbation theory with a field and Allen–Feldman sums in our DFT code (97 atoms): 392 s on 16 vCPUs (AMD EPYC)."]}